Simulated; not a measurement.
{"formula": "Y6IrSi2", "space_group": "P-62m", "property": "Mössbauer parameters", "of": {"nucleus": "193Ir"}, "method": {"name": "r²SCAN", "program": "dft", "known_error": "These runs use the DFT code's usual PAW data, as the ground state did."}, "notes": ["The hyperfine field rests on the calculated magnetic order, leaves out its orbital and dipolar parts, which can be as large, and isn't given as a value. It has hardly been tested at this nucleus, and may be several times off.", "Spin–orbit coupling is left out, which can move the gradients at and beside Ir. In our tests it moved some heavy elements' by next to nothing, and Bi's in Bi₂Se₃ by over half.", "The gradients are those of the magnetic state, whose order, uneven filling of the orbitals or slight distortion can give a site a gradient or an asymmetry that the structure's symmetry forbids.", "The remaining notes are on the crystal's structure and ground state.", "r²SCAN can give a metal moments that are too large, or that the real one lacks, and can choose the wrong order."], "structure": {"cell": {"a": 7.817, "c": 4.274}, "sites": [["Y", "3f", 0.4049, 0, 0], ["Y", "3g", 0.7461, 0, 0.5], ["Ir", "1a", 0, 0, 0], ["Si", "2d", "1/3", "2/3", 0.5]], "relaxed_in": "r²SCAN", "starting_structure": "a calculated one from the Open Quantum Materials Database"}, "values": {"sites": {"Ir": {"isomer_shift_mm_per_s": 2.17, "quadrupole_splitting_mm_per_s": 2.11, "Vzz_1e21_V_per_m2": 13.7, "asymmetry": 0, "Vzz_axis": "along c", "contact_hyperfine_field_T": null}}}, "ground_state": {"method": "r²SCAN", "program": "dft", "energy_above_hull_meV_per_atom": 64, "magnetic_order": "ferromagnetic"}, "notes_on_the_results": {"notes": ["The parameters are for atoms at rest. Velocities are for the γ ray of 73 keV. The splitting has the sign of eQVzz, for the ground level's tabulated quadrupole moment Q of +751 mb (Stone, IAEA, INDC(NDS)-0833, 2021).", "At Ir the calculation gives a contact hyperfine field of +21.7 T, counted as positive along the crystal's net spin moment.", "By Löwdin's projections in the DFT code, Ir's d orbitals hold 8.05 electrons, and dxy + dx²−y² − (dxz + dyz)/2 − dz² is −0.01, with z along the axis of Vzz. These counts move charge from anions to cations, so they compare only between sites with like neighbours, and to about 0.03 electron. A positive imbalance makes Vzz more positive, but uneven p orbitals, which aren't counted, often outweigh it.", "The isomer shift is against Ir metal, from the density at the nucleus by a straight line that is fitted to the measured shifts of 7 sites. So few sites make the known error itself unsure, and five of them are complex ions, which we calculated in salts of our own choice."]}, "run_times": {"this_property": ["r²SCAN single point with electric field gradients (9 atoms, 2,299 k-points, spin-polarised): 4.0 min on 4 vCPUs (Intel Xeon).", "r²SCAN single point with electric field gradients on a coarser k-mesh as a check (9 atoms, 960 k-points, spin-polarised): 2.4 min on 4 vCPUs (Intel Xeon).", "r²SCAN single point (9 atoms, 588 k-points, spin-polarised): 24 s on 16 vCPUs (AMD EPYC).", "Together these used 32 vCPU-minutes."]}}